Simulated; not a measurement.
{"formula": "Mn2Al3Si3O11(OH)3", "space_group": "P2_1/m", "property": "the elastic constants, and the bulk, shear and Young's moduli", "method": {"name": "small strains, starting from the crystal as relaxed in rev-vdW-DF2", "program": "VASP 6.6.1", "run_in": "rev-vdW-DF2", "as_run": ["VASP strained the relaxed crystal, in rev-vdW-DF2."], "in_general": "The cell is strained slightly along each independent direction, its atoms are relaxed, and the elastic constants are read from the stresses, in the ground state's own method and magnetic order. The moduli are Hill's means for a dense polycrystal at 0 K. They say how a perfect crystal gives at first, and nothing of when it yields or breaks. Our DFT code, VASP or ABINIT gives the forces and stresses, and our own scripts fit the constants to them. Outside our DFT code they also relax the atoms, and they correct VASP's stress for its cutoff.", "caveats": ["This is ideal sursassite. The mineral also holds some Ca, Mg and Fe."]}, "notes": ["VASP strained the relaxed crystal, in rev-vdW-DF2."], "structure": {"cell": {"a": 8.678, "b": 5.777, "c": 9.704, "beta": 109.11}, "sites": [["Mn", "2e", 0.2477, 0.25, 0.3283], ["Mn", "2e", 0.3341, 0.25, 0.688], ["Al", "2a", 0, 0, 0], ["Al", "2b", 0.5, 0, 0], ["Al", "2c", 0, 0, 0.5], ["H", "2e", 0.055, 0.25, 0.7353], ["H", "2e", 0.2102, 0.25, 0.97], ["H", "2e", 0.4465, 0.25, 0.1777], ["Si", "2e", 0.6553, 0.25, 0.4873], ["Si", "2e", 0.7069, 0.25, 0.8052], ["Si", "2e", 0.8067, 0.25, 0.1946], ["O", "2e", 0.0592, 0.25, 0.6321], ["O", "2e", 0.089, 0.25, 0.9234], ["O", "2e", 0.4109, 0.25, 0.067], ["O", "2e", 0.4912, 0.25, 0.3492], ["O", "2e", 0.572, 0.25, 0.8938], ["O", "2e", 0.5881, 0.25, 0.6313], ["O", "2e", 0.9108, 0.25, 0.0804], ["O", "2e", 0.9508, 0.25, 0.3605], ["O", "4f", 0.1846, 0.5149, 0.17], ["O", "4f", 0.229, 0.5125, 0.5008], ["O", "4f", 0.3093, 0.521, 0.8311]], "relaxed_in": "rev-vdW-DF2", "starting_structure": "a measured one from the Crystallography Open Database"}, "values": {"bulk_modulus_in_GPa": 137, "shear_modulus_in_GPa": 77, "Young's_modulus_in_GPa": 195}, "notes_on_the_results": {"notes": ["Elastic constants in GPa (atoms relaxed under strains of about 1%, x along a and y in the plane of a and b): C₁₁ = 219, C₁₂ = 89.2, C₁₃ = 82.9, C₂₂ = 282, C₂₃ = 66.0, C₃₃ = 269, C₄₄ = 58.8, C₅₅ = 78.3, C₆₆ = 86.3, C₁₅ = 21.5, C₂₅ = 15.2, C₃₅ = −1.3, C₄₆ = 15.6.", "A polycrystal, by Hill's mean: bulk modulus 137 GPa, shear modulus 77.4 GPa, Young's modulus 195 GPa, Poisson's ratio 0.26."]}, "run_times": {"this_calculation": ["The learned potential PET-OMat, finite-difference Hessian to precondition DFT's relaxation, 9 runs (50 atoms): 17 to 24 s each on 4 vCPUs (Intel Xeon), summing to 3.0 min.", "VASP, rev-vdW-DF2 relaxation in a fixed cell for the elastic constants, 9 runs (50 atoms, 50 k-points, spin-polarised): from 23 min (4 steps) to 2.9 h (3 steps) on 32 vCPUs, summing to 7.3 h.", "Together these used 235 vCPU-hours."]}}